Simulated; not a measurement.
{"formula": "C30H26F8N4O2", "space_group": "P-1", "property": "spin–orbit splittings at the band edges", "method": {"name": "r²SCAN with spin–orbit coupling", "program": "dft", "known_error": "In our tests on 11 semiconductors with no atom heavier than tellurium, r²SCAN's split-off energies were typically 5% under the measured ones (in Carrier and Wei, arXiv:cond-mat/0403409), while its gaps are usually too narrow, and its spin splittings have had only one test against measurement (Sakano et al., arXiv:1205.3005)."}, "notes": ["The bands, and so the gap, were made self-consistent with spin–orbit coupling, with no atom moved.", "The crystal has an inversion, which with time reversal keeps every level twofold, so no band's spins are split.", "Coordinates of k are in the reciprocal axes of the conventional cell.", "The remaining notes are on the crystal's structure and ground state.", "In a crystal of molecules, the gap in r²SCAN+rVV10 was typically 35 to 45% narrower than by G₀W₀ in our tests."], "values": {"r²SCAN_gap_without_the_coupling_eV": 3.48, "r²SCAN_gap_with_the_coupling_eV": 3.48, "valence_top_at": "zone-boundary point k = (0.5, 0, −0.5)", "conduction_bottom_at": "near k = (−0.29, 0.21, 0.5)", "valence_spin_splitting_meV": 0, "valence_spin_splitting_coefficient_α_eV_Å": 0, "conduction_spin_splitting_meV": 0, "conduction_spin_splitting_coefficient_α_eV_Å": 0}, "structure": {"cell": {"a": 8.279, "b": 9.028, "c": 9.034, "alpha": 93.61, "beta": 99.04, "gamma": 106.62}, "sites": [["C", "2i", 0.0385, 0.032, 0.3566], ["C", "2i", 0.0595, 0.1169, 0.6206], ["C", "2i", 0.0694, 0.3755, 0.7479], ["C", "2i", 0.0816, 0.0683, 0.205], ["C", "2i", 0.0984, 0.1502, 0.4782], ["C", "2i", 0.1219, 0.2422, 0.7487], ["C", "2i", 0.1298, 0.4953, 0.8644], ["C", "2i", 0.2019, 0.3086, 0.451], ["C", "2i", 0.2373, 0.2372, 0.8767], ["C", "2i", 0.247, 0.492, 0.9926], ["C", "2i", 0.2973, 0.3567, 0.9938], ["C", "2i", 0.2954, 0.7689, 0.115], ["C", "2i", 0.3113, 0.6188, 0.1141], ["C", "2i", 0.3395, 0.8006, 0.6741], ["C", "2i", 0.4064, 0.6202, 0.259], ["H", "2i", 0.0184, 0.1508, 0.1587], ["H", "2i", 0.0428, 0.9646, 0.1241], ["H", "2i", 0.1227, 0.3647, 0.3803], ["H", "2i", 0.2192, 0.1226, 0.214], ["H", "2i", 0.2362, 0.8249, 0.0299], ["H", "2i", 0.2596, 0.3851, 0.5555], ["H", "2i", 0.2559, 0.8655, 0.623], ["H", "2i", 0.2791, 0.6765, 0.6365], ["H", "2i", 0.3047, 0.2996, 0.3922], ["H", "2i", 0.3538, 0.8189, 0.7965], ["H", "2i", 0.4018, 0.9628, 0.2897], ["H", "2i", 0.4467, 0.5278, 0.3074], ["H", "2i", 0.4954, 0.8219, 0.5277], ["O", "2i", 0.5063, 0.852, 0.6376], ["N", "2i", 0.375, 0.8458, 0.2503], ["N", "2i", 0.4446, 0.7578, 0.3392], ["F", "2i", 0.0438, 0.61, 0.3692], ["F", "2i", 0.0698, 0.6184, 0.8519], ["F", "2i", 0.2954, 0.1134, 0.8885], ["F", "2i", 0.4105, 0.3403, 0.1106]], "relaxed_in": "r²SCAN+rVV10", "starting_structure": "a measured one from the Crystallography Open Database"}, "ground_state": {"method": "r²SCAN+rVV10", "program": "dft", "energy_above_hull_meV_per_atom": 325, "magnetic_order": "none"}, "notes_on_the_results": {"notes": ["Without the coupling, the valence edge at the zone-boundary point k = (0.5, 0, −0.5) has three levels within 283 meV. With it, the second pair of levels there lies 173 meV lower than the first, and the third 283 meV lower. The closest fit to one threefold level has a split-off energy of under 1 meV. That doesn't count as a value, since unrelated levels can fit so small an energy by chance.", "Without the coupling, the conduction edge isn't a threefold level that lies clear of the other bands, so it gets no split-off energy.", "The remaining notes are on the crystal's structure and ground state.", "Its volume ends 6% smaller than in the measured structure from which it began. The calculation leaves out thermal and zero-point expansion."]}, "run_times": {"this_property": ["r²SCAN single point, 2 runs (70 atoms): 16 s (18 k-points) and 21 s (72 k-points) on 16 vCPUs.", "r²SCAN single point with band energies, 2 runs (70 atoms, 18 k-points): 40 s (bands at 78 k-points) and 42 s (bands at 57 k-points) on 16 vCPUs (Intel Xeon).", "r²SCAN+SOC single point with band energies (70 atoms, 18 k-points, with a search for the band edges over many further k-points): 30 s on 16 vCPUs (Intel Xeon).", "Together these used 40 vCPU-minutes."]}}